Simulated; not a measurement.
{"property": "hyperfine couplings of a paramagnetic defect, as ESR and ENDOR would see them", "host": "rutile TiO₂", "formula": "TiO2", "defect": "Ru on a site of Ti", "symbol": "Ru_Ti", "charge": 2, "spin_S": "1", "method": "Every coupling is calculated by DFT, and not measured, in the plane-wave PAW program VASP 6.6.1 (a patched build), with the tensors as in Szász, Hornos, Marsman and Gali (Phys. Rev. B 88, 075202). Each is under its method's name: the screened hybrid HSE06; DD-PBE0, an unscreened hybrid with a share of 1/ε∞ = 0.143 of exact exchange (with ε∞ from r²SCAN in our DFT code); the meta-GGA r²SCAN; or the GGA PBEsol. With less exact exchange a trapped carrier tends to spread further. The cell has 144 sites, on r²SCAN's lattice from our DFT code, with the Γ point alone, a cutoff of 400 eV and the PAW files O, Ru_sv_GW and Ti_sv. The starting structure and the spin came from an earlier search over sites, shapes and spins, in r²SCAN and HSE06 in our DFT code. HSE06 relaxed it at that spin, aiming at forces under 0.05 eV/Å. Each method was then made self-consistent at that one structure and spin, from HSE06's orbitals. The contact term includes VASP's perturbative term for the core's polarisation at O, Ru and Ti, which VASP finds with a GGA's potential in every method. No zero-field splitting is given, since this method can't give one for spins on heavier atoms or on separate anions. The calculation is scalar-relativistic, with no spin–orbit coupling, and so has no g shift and no orbital term. It has no vibrations either. Nuclear spins, moments and abundances are from EasySpin's table, after Stone (IAEA INDC(NDS)-0658 and 0650).", "lab_check": "For transition-metal guests' own nuclei, the method missed its check against 28 measured couplings: HSE06's median error in a coupling's size was 39%, with 8 within 30%. DD-PBE0's was 39%, r²SCAN's 51% and PBEsol's 48%. Even the 16 d³ and d⁵ ions of V to Fe, which have little orbital moment, were all too small in size in HSE06, by 30 to 57%. The 5 d⁷ and d⁸ ions of Co, Ni and Cu, whose orbital term is left out, were all too large, by 15 to 216%. For nuclei other than transition-metal guests' own, the method passed its check against 73 measured couplings of 45 centres: HSE06's median error in a coupling's size was 7%, with 65 within 30%. DD-PBE0's was 7%, r²SCAN's 10% and PBEsol's 19%. HSE06's median error in 16 measured quadrupole couplings' sizes was 8%, and 58 of 71 centres had the point group of their source's model. Signs weren't checked, and many of the measured values were read from abstracts or from others' tables. Another 8 measured centres have no finished calculation.", "known_error": "In tests in HSE06 on a few centres, the largest coupling of the atom with the most spin changed by up to 7% in a cell twice as large (5 centres, in SiC, AlN, Si₃N₄ and HfO₂), by up to 3% with a higher cutoff and finer grids (9 centres), and by under 1% when relaxed further (10). In the first two of those tests, weaker couplings changed by up to 11% and 6%. All of those were at the Γ point. For five more centres in smaller cells of InGaZnO₄, In₂O₃ and ZnO, three of them at a mean-value point, the higher cutoff and finer grids changed none by over 4%. In narrower gaps the spin reaches further, and the errors are larger: for Se⁺ in Si, in PBEsol, 512 sites on a mesh changed the nearest Si's coupling by about 20%, and a weaker one by over a factor of two. Each PAW file was tested on a few small radicals or free ions, against all-electron X2C in PySCF in the same functional, with the coupling's operator by our own code. Each isotope below has VASP's error in a for the worst test with s-like spin, and for the worst with pure p or d spin, whose a comes from polarisation alone, where there was such a test. Those errors are percentages of the all-electron HSE06 value, and a positive one lies on the side away from zero. With p or d spin, much of r²SCAN's and PBEsol's difference from HSE06 in a is this error in the core's treatment, so b and the atoms' spins compare the functionals more fairly. The field gradients weren't tested in that way. Quadrupole couplings of B, Zn, Ga, Ge and In may be somewhat off. Searching 47 defects again, with three times the random moves, found a state that was over 0.1 eV lower at 5 of their 154 stable charges (3%), all in oxides.", "definitions": "Couplings are for H = S·A·I, with the state's whole spin S, and include the sign of the isotope's magnetic moment. The isotropic part a is the contact term. The axial part b is half of the dipolar principal value of largest size, so an axial tensor has a + 2b along its axis and a − b across it. At g = 2, 28.0 MHz splits a line by 1 mT. Vzz is the electric field gradient's principal value of largest size, and η is |Vxx − Vyy|/|Vzz|. In the methods other than HSE06, b and Vzz are from the principal values whose axes lie nearest to HSE06's. An atom's spin is the net spin, in electrons, of all the space that is nearer to it than to any other atom, so a vacancy's is shared among its neighbours. The parts by angular momentum are those within its PAW sphere, which misses much of a diffuse orbital and can take in some of a neighbour's. Places are in Å from the defect's middle. They and the axes are in the Cartesian frame of the primitive cell below. A small v is a vacancy.", "notes": ["Spin lies in the d shell of Ru. Except in high-spin d⁵ and octahedral d³, the missing orbital term can change its couplings by up to a factor of three, or even their sign.", "The quadrupole coupling of Ru may be somewhat off, through its PAW file."], "structure_in_HSE06": {"in_words": "One Ru lies on a 6-fold site of Ti, with 6 O at 1.80 to 2.07 Å.", "atoms_as_element_x_y_z_spin": ["Ru 0.00 0.00 0.00 1.39", "O -1.27 1.28 0.00 0.14", "O -0.76 -0.97 -1.36 0.04", "O 0.97 0.76 1.36 0.04", "O -0.84 -0.96 1.46 0.15", "O 0.96 0.84 -1.46 0.15", "O 1.46 -1.46 0.00 0.02"]}, "spin_on_all_atoms_by_element": {"HSE06": {"O": 0.58, "Ru": 1.39, "Ti": 0.04}, "DD-PBE0": {"O": 0.65, "Ru": 1.3, "Ti": 0.05}, "r²SCAN": {"O": 0.62, "Ru": 1.31, "Ti": 0.07}, "PBEsol": {"O": 0.74, "Ru": 1.16, "Ti": 0.1}}, "isotopes": {"¹⁰¹Ru": {"I": "5/2", "γ/2π_MHz/T": -2.195, "Q_barn": 0.46, "natural_abundance_percent": 17.06, "tests_on_radicals": {"with pure d spin": {"all_electron_a_in_HSE06_MHz": 149, "VASP's_error_percent": {"HSE06": 1, "r²SCAN": 4, "PBEsol": 0}}}}, "¹⁷O": {"I": "5/2", "γ/2π_MHz/T": -5.774, "Q_barn": -0.0256, "natural_abundance_percent": 0.038, "tests_on_radicals": {"with s-like spin": {"all_electron_a_in_HSE06_MHz": -275, "VASP's_error_percent": {"HSE06": 3, "r²SCAN": 15, "PBEsol": 6}}, "with pure p spin": {"all_electron_a_in_HSE06_MHz": -58.8, "VASP's_error_percent": {"HSE06": 5, "r²SCAN": 69, "PBEsol": 19}}, "VASP's_error_in_b_in_HSE06_percent": 2}}, "⁴⁷Ti": {"I": "5/2", "γ/2π_MHz/T": -2.404, "Q_barn": 0.302, "natural_abundance_percent": 7.44, "tests_on_radicals": {"with pure d spin": {"all_electron_a_in_HSE06_MHz": 54.8, "VASP's_error_percent": {"HSE06": 21, "r²SCAN": -7}}, "with s-like spin": {"all_electron_a_in_HSE06_MHz": -40.1, "VASP's_error_percent": {"HSE06": -18, "r²SCAN": 28, "PBEsol": -20}}, "VASP's_error_in_b_in_HSE06_percent": 6}}}, "about_the_shells": "No symmetry was imposed on the runs. The approximate point group has those of the crystal's operations that keep the nearby atoms within 0.07 Å (0.2 Å in a flexible network, if its bonds match), and the main spins and their couplings within 15%, in HSE06 or on a mesh if one was run. Spins and tensors are averaged over it, since the supercell and its k-point often have less symmetry than the defect. Where they split like nuclei by more than that, the group found is too low. A shell is the nuclei of one element that lie about as far from the defect's middle and whose principal values match within about 5% of the largest, by symmetry or by chance. Its values are their mean, and its place, neighbours and axis are those of one of them. Only the defect's own atoms, those with the most spin and the most strongly coupled are given, and none that lies nearly as close to the defect's image in the next cell. The values are for one frozen structure, whose spin can be gathered on fewer atoms than ESR finds. A real centre that hops or tunnels between like distortions shows their average, and one on another of the host's sites may differ.", "approximate_point_group": "C2", "shells": [{"nucleus": "¹⁰¹Ru", "count": 1, "role": "the defect's own and the one with the most spin in HSE06", "place_Å": "0.00 0.00 0.00", "neighbours": "6 O at 1.80 to 2.07 Å", "spin_on_each_atom": {"HSE06": 1.385, "DD-PBE0": 1.299, "r²SCAN": 1.309, "PBEsol": 1.162}, "spin_in_its_sphere_in_HSE06": {"s": 0.005, "p": 0.003, "d": 1.377, "f": 0.001}, "isotropic_a_MHz": {"HSE06": 70.5, "DD-PBE0": 63.2, "r²SCAN": 65.0, "PBEsol": 43.8}, "core's_part_of_a_in_HSE06_MHz": 21.2, "axial_b_MHz": {"HSE06": -14.9, "DD-PBE0": -14.6, "r²SCAN": -13.4, "PBEsol": -13.9}, "principal_values_in_HSE06_MHz": [88.2, 82.4, 40.7], "axis_of_b_in_HSE06": "-0.44 -0.44 0.78", "quadrupole_coupling_eQVzz/h_MHz": {"HSE06": 136, "DD-PBE0": 134, "r²SCAN": 129, "PBEsol": 131}, "η_in_HSE06": 0.61}, {"nucleus": "¹⁷O", "count": 1, "place_Å": "-1.27 1.28 0.00", "from_the_nearest_atom_with_the_most_spin_Å": 1.8, "neighbours": "1 Ru at 1.80 Å and 2 Ti at 2.13 Å", "spin_on_each_atom": {"HSE06": 0.136, "DD-PBE0": 0.121, "r²SCAN": 0.114, "PBEsol": 0.11}, "spin_in_its_sphere_in_HSE06": {"s": 0.002, "p": 0.105}, "isotropic_a_MHz": {"HSE06": -4.88, "DD-PBE0": -2.98, "r²SCAN": -6.79, "PBEsol": -0.94}, "core's_part_of_a_in_HSE06_MHz": 9.22, "axial_b_MHz": {"HSE06": -11.0, "DD-PBE0": -10.6, "r²SCAN": -10.2, "PBEsol": -9.55}, "principal_values_in_HSE06_MHz": [-26.9, 8.24, 3.99], "axis_of_b_in_HSE06": "-0.56 -0.56 0.61", "quadrupole_coupling_eQVzz/h_MHz": {"HSE06": -3.82, "DD-PBE0": -3.56, "r²SCAN": -3.48, "PBEsol": -3.15}, "η_in_HSE06": 0.82}, {"nucleus": "¹⁷O", "count": 2, "place_Å": "0.97 0.76 1.36", "from_the_nearest_atom_with_the_most_spin_Å": 1.84, "neighbours": "1 Ru at 1.84 Å and 2 Ti at 2.12 to 2.13 Å", "spin_on_each_atom": {"HSE06": 0.037, "DD-PBE0": 0.066, "r²SCAN": 0.064, "PBEsol": 0.096}, "spin_in_its_sphere_in_HSE06": {"p": 0.021}, "isotropic_a_MHz": {"HSE06": -0.34, "DD-PBE0": -0.61, "r²SCAN": -3.68, "PBEsol": -0.44}, "core's_part_of_a_in_HSE06_MHz": 2.11, "axial_b_MHz": {"HSE06": -10.8, "DD-PBE0": -10.0, "r²SCAN": -9.84, "PBEsol": -9.08}, "principal_values_in_HSE06_MHz": [-21.9, 17.2, 3.7], "axis_of_b_in_HSE06": "-0.54 -0.53 0.65", "quadrupole_coupling_eQVzz/h_MHz": {"HSE06": -3.08, "DD-PBE0": -2.77, "r²SCAN": -2.69, "PBEsol": -2.3}, "η_in_HSE06": 0.49}, {"nucleus": "¹⁷O", "count": 2, "place_Å": "-0.84 -0.96 1.46", "from_the_nearest_atom_with_the_most_spin_Å": 1.93, "neighbours": "1 Ru at 1.93 Å and 2 Ti at 1.98 to 2.03 Å", "spin_on_each_atom": {"HSE06": 0.15, "DD-PBE0": 0.155, "r²SCAN": 0.153, "PBEsol": 0.156}, "spin_in_its_sphere_in_HSE06": {"s": 0.002, "p": 0.117}, "isotropic_a_MHz": {"HSE06": -5.76, "DD-PBE0": -4.12, "r²SCAN": -9.4, "PBEsol": -2.09}, "core's_part_of_a_in_HSE06_MHz": 10.1, "axial_b_MHz": {"HSE06": -7.28, "DD-PBE0": -7.09, "r²SCAN": -6.68, "PBEsol": -6.3}, "principal_values_in_HSE06_MHz": [-20.3, 7.79, -4.76], "quadrupole_coupling_eQVzz/h_MHz": {"HSE06": -3.98, "DD-PBE0": -3.7, "r²SCAN": -3.6, "PBEsol": -3.25}, "η_in_HSE06": 0.58}, {"nucleus": "⁴⁷Ti", "count": 2, "place_Å": "0.02 -0.13 3.04", "from_the_nearest_atom_with_the_most_spin_Å": 3.04, "neighbours": "6 O at 1.83 to 2.12 Å", "spin_on_each_atom": {"HSE06": 0.005, "DD-PBE0": 0.008, "r²SCAN": 0.009, "PBEsol": 0.014}, "spin_in_its_sphere_in_HSE06": {"s": 0.002, "p": 0.004}, "isotropic_a_MHz": {"HSE06": -5.12, "DD-PBE0": -5.3, "r²SCAN": -5.83, "PBEsol": -5.46}, "core's_part_of_a_in_HSE06_MHz": 0.02, "axial_b_MHz": {"HSE06": -0.75, "DD-PBE0": -0.8, "r²SCAN": -0.78, "PBEsol": -0.87}, "principal_values_in_HSE06_MHz": [-6.63, -4.62, -4.13], "axis_of_b_in_HSE06": "-0.05 -0.06 1.00", "quadrupole_coupling_eQVzz/h_MHz": {"HSE06": -16.6, "DD-PBE0": -15.9, "r²SCAN": -15.8, "PBEsol": -14.1}, "η_in_HSE06": 0.88}, {"nucleus": "¹⁷O", "count": 1, "place_Å": "1.46 -1.46 0.00", "from_the_nearest_atom_with_the_most_spin_Å": 2.07, "neighbours": "2 Ti at 1.93 Å and 1 Ru at 2.07 Å", "spin_on_each_atom": {"HSE06": 0.018, "DD-PBE0": 0.017, "r²SCAN": 0.018, "PBEsol": 0.017}, "spin_in_its_sphere_in_HSE06": {"p": 0.009}, "isotropic_a_MHz": {"HSE06": 0.36, "DD-PBE0": 0.5, "r²SCAN": -0.45, "PBEsol": 0.8}, "core's_part_of_a_in_HSE06_MHz": 0.86, "axial_b_MHz": {"HSE06": -1.41, "DD-PBE0": -1.37, "r²SCAN": -1.37, "PBEsol": -1.29}, "principal_values_in_HSE06_MHz": [-2.46, 2.25, 1.31], "axis_of_b_in_HSE06": "0.60 0.60 -0.52", "quadrupole_coupling_eQVzz/h_MHz": {"HSE06": -3.82, "DD-PBE0": -3.59, "r²SCAN": -3.4, "PBEsol": -3.25}, "η_in_HSE06": 0.46}, {"nucleus": "⁴⁷Ti", "count": 2, "place_Å": "2.48 2.26 1.47", "from_the_nearest_atom_with_the_most_spin_Å": 3.66, "neighbours": "6 O at 1.89 to 2.13 Å", "spin_on_each_atom": {"HSE06": 0.007, "DD-PBE0": 0.007, "r²SCAN": 0.009, "PBEsol": 0.01}, "spin_in_its_sphere_in_HSE06": {"s": 0.001, "p": 0.001, "d": 0.005}, "isotropic_a_MHz": {"HSE06": -1.24, "DD-PBE0": -1.33, "r²SCAN": -1.53, "PBEsol": -1.52}, "core's_part_of_a_in_HSE06_MHz": 0.14, "axial_b_MHz": {"HSE06": -0.24, "DD-PBE0": -0.25, "r²SCAN": -0.26, "PBEsol": -0.28}, "principal_values_in_HSE06_MHz": [-1.72, -1.0, -1.0], "axis_of_b_in_HSE06": "0.71 0.68 0.19", "quadrupole_coupling_eQVzz/h_MHz": {"HSE06": 25.3, "DD-PBE0": 24.1, "r²SCAN": 24.2, "PBEsol": 22.1}, "η_in_HSE06": 0.95}, {"nucleus": "¹⁷O", "count": 2, "place_Å": "-3.61 0.81 1.47", "from_the_nearest_atom_with_the_most_spin_Å": 3.98, "neighbours": "3 Ti at 1.93 to 1.99 Å", "spin_on_each_atom": {"HSE06": 0.005, "DD-PBE0": 0.005, "r²SCAN": 0.005, "PBEsol": 0.005}, "spin_in_its_sphere_in_HSE06": {"p": 0.004}, "isotropic_a_MHz": {"HSE06": -0.59, "DD-PBE0": -0.51, "r²SCAN": -0.68, "PBEsol": -0.37}, "core's_part_of_a_in_HSE06_MHz": 0.33, "axial_b_MHz": {"HSE06": -0.55, "DD-PBE0": -0.54, "r²SCAN": -0.54, "PBEsol": -0.52}, "principal_values_in_HSE06_MHz": [-1.68, -0.06, -0.02], "axis_of_b_in_HSE06": "0.84 -0.25 -0.48", "quadrupole_coupling_eQVzz/h_MHz": {"HSE06": 1.7, "DD-PBE0": 1.46, "r²SCAN": 1.36, "PBEsol": 1.04}, "η_in_HSE06": 0.81}], "agreement_between_methods": {"about": "Each is against HSE06. The overlap is 1 − Σ|s − s′|/Σ(|s| + |s′|) over all atoms, and is 1 where their spins are the same. The counts and the mean are over the shells above that have a principal value of 5 MHz or more in HSE06, and the mean is of the changes' sizes, in the principal value whose axis lies nearest to that of HSE06's largest.", "DD-PBE0": {"overlap_of_the_atoms'_spins": 0.95, "shells_with_the_same_sign_of_a": "5 of 5", "same_strongest_shell": true, "mean_change_in_the_largest_principal_value_percent": 8}, "r²SCAN": {"overlap_of_the_atoms'_spins": 0.95, "shells_with_the_same_sign_of_a": "5 of 5", "same_strongest_shell": true, "mean_change_in_the_largest_principal_value_percent": 8}, "PBEsol": {"overlap_of_the_atoms'_spins": 0.88, "shells_with_the_same_sign_of_a": "5 of 5", "same_strongest_shell": true, "mean_change_in_the_largest_principal_value_percent": 22}}, "host_crystal": {"space_group": "P4_2/mnm", "primitive_cell_Å": ["0.0000 0.0000 2.9532", "4.5962 0.0000 0.0000", "0.0000 4.5962 0.0000"], "supercell_matrix": [[3, 0, 2], [-3, 2, 0], [-3, 0, 2]], "nearest_image_Å": 12.8}, "run_times": ["a rough start in PBEsol or PBEsol+U, an HSE06 relaxation, and the couplings in HSE06 and then in the three other methods, in VASP (144 atoms): 11,132 s on 16 vCPUs (Intel Xeon)."]}